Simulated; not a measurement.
{"formula": "Ti3VZn4", "space_group": "Pmmm", "property": "altermagnetism and spin splitting", "method": {"name": "r²SCAN", "program": "dft", "known_error": "Its classing of a given order agreed with a second analysis for all 137 antiferromagnets in our tests, so it is as sure as the calculated order and structure."}, "notes": ["The remaining notes are on the crystal's structure and ground state.", "r²SCAN can give a metal moments that are too large, or that the real one lacks, and can choose the wrong order."], "caution": "The crystal's structure or ground state is in some doubt; see the notes after the results.", "structure": {"cell": {"a": 3.959, "b": 3.909, "c": 7.75}, "sites": [["Ti", "1a", 0, 0, 0], ["Ti", "2r", 0, 0.5, 0.2545], ["V", "1c", 0, 0, 0.5], ["Zn", "1f", 0.5, 0.5, 0], ["Zn", "1h", 0.5, 0.5, 0.5], ["Zn", "2s", 0.5, 0, 0.2558]], "relaxed_in": "r²SCAN", "starting_structure": "a calculated one from the Alexandria database"}, "values": {"is_altermagnet": false, "largest_spin_moment_within_a_sphere_μB": 1.75}, "ground_state": {"method": "r²SCAN", "program": "dft", "energy_above_hull_meV_per_atom": 32, "magnetic_order": "antiferromagnetic"}, "notes_on_the_results": {"notes": ["In the calculated order, spins are parallel out to 3.91 Å, and opposed in all of the V–V pairs at 3.96 Å and in all at 5.56 Å. The real crystal's pattern can be another.", "It isn't an altermagnet, since a translation takes one spin's atoms to the other's, which makes the two spins' bands the same at every k-point. None of the orders that were searched is one.", "The remaining notes are on the crystal's structure and ground state.", "In its magnetic order, a distortion shifts atoms by up to 0.01 Å, which is averaged out in the structure that is given."]}}